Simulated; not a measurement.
{"formula": "Ni2GaSbO6", "space_group": "R3", "property": "relaxed structure and formation energy", "method": {"name": "r²SCAN+U (U = 2.4 eV on Ni)", "program": "dft", "known_error": "On oxides and halides with a U in our tests, it missed measured formation enthalpies by 0.03 eV per atom and volumes by 1% on average. Its competing phases and elements may have used any of our builds. Put on one zero, their energies agreed within 0.13 meV per atom in nine of ten, but about one magnetic run in fifty ended in another state."}, "notes": ["A learned potential took the relaxation's first steps, and DFT finished it. No distortion of lower symmetry was looked for, except any that an order of spins or orbitals brings, so the crystal may be unstable against one.", "The values with spin–orbit coupling rest on a further run, with no atom moved and the spins started along c. All the others leave it out.", "The hull is built from a list of measured and predicted phases of these elements, in the same method. Most of those were relaxed by a learned potential and then loosely by DFT, which in a few left the potential's cell as it was.", "The energies of the metals with a U, and of O₂, F₂ and Cl₂, each have a shift that is fitted to measured formation enthalpies.", "A label such as Ni1 counts that element's sites, in the structure's order.", "Our list of phases has no other structure of this formula, so none was compared.", "In our tests on oxides of divalent Mn or Ni, the gap in r²SCAN with a U was mostly too narrow, by up to 1.8 eV.", "r²SCAN+U can choose the wrong magnetic order, or give one to a crystal that really has none."], "values": {"formation_energy_eV_per_atom": -1.624, "energy_above_hull_meV_per_atom": 34, "band_gap_eV": 2.21, "gap_is_direct": false, "least_direct_gap_eV": 2.24, "density_g_per_cm3": 6.52, "volume_Å3_per_atom": 10.3, "magnetic_order": "ferrimagnetic", "kind_of_order_is_decided_in_this_method": true, "net_moment_μB_per_formula_unit": 0.0, "formation_energy_with_spin_orbit_eV_per_atom": -1.62, "band_gap_with_spin_orbit_eV": 2.21, "dimensions_of_bonding": 3, "is_polar": true, "nearest_neighbours_Å": {"Ga–O": 1.93, "Sb–O": 1.96, "Ni–O": 2.03}, "neighbours": {"Ni1": "6 O (3 at 2.05 and 3 at 2.09 Å) [NiO₆ octahedron, angles 80 to 103°]", "Ni2": "6 O (3 at 2.03 and 3 at 2.12 Å) [NiO₆ octahedron, angles 78 to 104°]", "Ga": "6 O (3 at 1.93 and 3 at 2.10 Å) [GaO₆ octahedron, angles 79 to 102°]", "Sb": "6 O (3 at 1.96 and 3 at 2.04 Å) [SbO₆ octahedron, angles 82 to 99°]", "O1": "1 Ga at 1.93 Å, 1 Sb at 2.04 Å and 2 Ni at 2.05 and 2.12 Å", "O2": "1 Sb at 1.96 Å, 2 Ni at 2.03 and 2.09 Å and 1 Ga at 2.10 Å"}, "shortest_distances_of_other_pairs_Å": {"Ni–Sb": 2.79, "Ni–Ga": 2.83, "Ga–Sb": 3.68, "Ni–Ni": 3.7}, "lowest_mixture_of_other_formulas": [{"formula": "NiSb2O6", "space_group": "P4_2/mnm", "share_of_atoms": 0.45, "formation_energy_eV_per_atom": -1.619, "structure_is_from": "the Materials Project"}, {"formula": "NiGa2O4", "space_group": "P4_122", "share_of_atoms": 0.35, "formation_energy_eV_per_atom": -1.951, "structure_is_from": "OQMD"}, {"formula": "NiO", "space_group": "Fm-3m", "share_of_atoms": 0.2, "formation_energy_eV_per_atom": -1.234, "structure_is_from": "the Materials Project"}], "energy_above_that_mixture_meV_per_atom": 34}, "structure": {"cell": {"a": 5.109, "c": 13.673}, "sites": [["Ni", "3a", 0, 0, 0], ["Ni", "3a", 0, 0, 0.4968], ["Ga", "3a", 0, 0, 0.2068], ["Sb", "3a", 0, 0, 0.7008], ["O", "9b", 0.0399, 0.6829, 0.2695], ["O", "9b", 0.0403, 0.3559, 0.7695]], "relaxed_in": "r²SCAN+U (U = 2.4 eV on Ni)", "before_relaxation": {"source": "a calculated one from the Alexandria database", "space_group": "R3", "cell": {"a": 5.168, "c": 13.813}, "sites": [["Ni", "3a", 0, 0, 0], ["Ni", "3a", 0, 0, 0.4966], ["Ga", "3a", 0, 0, 0.2081], ["Sb", "3a", 0, 0, 0.7014], ["O", "9b", 0.0393, 0.681, 0.2697], ["O", "9b", 0.0399, 0.357, 0.7697]]}}, "notes_on_the_results": {"notes": ["Through its 6 O, Ni1 shares a face with 1 Ga, edges with 3 Sb, and corners with 6 Ni (Ni–O–Ni 128 to 129°) and 3 Ga. Through its 6 O, Ni2 shares a face with 1 Sb, edges with 3 Ga, and corners with 6 Ni (Ni–O–Ni 128 to 129°) and 3 Sb. Through its 6 O, Ga shares a face with 1 Ni, edges with 3 Ni, and corners with 3 Ni and 6 Sb. Through its 6 O, Sb shares a face with 1 Ni, edges with 3 Ni, and corners with 3 Ni and 6 Ga.", "The formation energy is relative to Ni's fitted energy, α-Ga, rhombohedral Sb and O₂'s fitted energy.", "The relaxed crystal is itself among the listed phases, one from Alexandria.", "Its opposed Ni moments are equal, as in an antiferromagnet, and it counts as ferrimagnetic only because no symmetry relates their sites.", "Occupations of the d shells' natural orbitals, out of 1 for each spin, with U = 2.4 eV on Ni: Ni1, majority 1.00 × 5 and minority 1.00 × 2, 0.99, 0.15 × 2; Ni2, majority 1.00 × 5 and minority 1.00 × 2, 0.99, 0.15 × 2.", "The band gap runs from the top of the valence bands at a point near k = (0.46, −0.13, 0.21) in the spin of the positive moments to the bottom of the conduction bands at Γ in the other. The least direct gap within one spin lies at Γ. Here k is in the reciprocal axes of the conventional cell."]}, "run_times": {"relaxation_and_ground_state": ["The learned potential PET-OMat, first guess at the structure, which DFT may not use (10 atoms): 7 s on 4 vCPUs (AMD EPYC).", "r²SCAN+U single point, 10 runs: from 6 s (10 atoms, 4×4×4 k-mesh, light settings) to 28 s (20 atoms, 32 k-points, spin-polarised, light settings) on 4 vCPUs (AMD EPYC), summing to 2.7 min.", "r²SCAN+U single point, 2 runs (10 atoms, 432 k-points, spin-polarised): 11 to 12 s each on 16 vCPUs (AMD EPYC).", "r²SCAN+U relaxation, 3 runs (spin-polarised): from 8 s (10 atoms, 98 k-points, 5 steps) to 22 s (20 atoms, 54 k-points, 5 steps) on 16 vCPUs (AMD EPYC), summing to 39 s.", "r²SCAN+U single point with band energies, 2 runs (10 atoms, 432 k-points, spin-polarised): 12 s (bands at 18 k-points) and 16 s (bands at 92 k-points) on 16 vCPUs (AMD EPYC).", "r²SCAN+U single point with band energies (10 atoms, 4×4×4 k-mesh, bands at 12 k-points, spin-polarised): 19 s on 4 vCPUs (AMD EPYC).", "r²SCAN+U+SOC single point with band energies (10 atoms, 4×4×4 k-mesh, bands at 12 k-points): 2.1 min on 4 vCPUs (AMD EPYC).", "Together these used 45 vCPU-minutes."]}}